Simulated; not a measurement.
{"formula": "BaPd2Se4", "space_group": "P2_1/m", "property": "band gap under pressure", "method": {"name": "r²SCAN+rVV10, from cells of slightly less and more volume with the shape and atoms relaxed, at 0 K", "program": "dft", "known_error": "In our tests of r²SCAN on nine mostly stiff crystals without moments, the gap's dE/d ln V was on average 1.0 eV from the measured one and its dE/dP 7 meV per GPa, though a soft crystal's error per GPa can be many times that."}, "caution": "The crystal's structure or ground state is in some doubt; see the notes after the results.", "values": {"gap_slope_with_pressure_meV_per_GPa": -42.6, "gap_slope_with_log_volume_eV": 1.91, "least_direct_gap_slope_with_log_volume_eV": 1.64, "hydrostatic_bulk_modulus_GPa": 44.9}, "structure": {"cell": {"a": 6.961, "b": 7.073, "c": 7.579, "beta": 110.27}, "sites": [["Ba", "2e", 0.2805, 0.25, 0.4882], ["Pd", "2a", 0, 0, 0], ["Pd", "2e", 0.5192, 0.25, 0.0143], ["Se", "2e", 0.0443, 0.25, 0.7938], ["Se", "2e", 0.7863, 0.25, 0.4849], ["Se", "4f", 0.3724, 0.0018, 0.1533]], "relaxed_in": "r²SCAN+rVV10", "starting_structure": "a calculated one, made by putting other elements into a structure from the Materials Project or the Crystallography Open Database and relaxing it with the learned potential PET-OMat"}, "ground_state": {"method": "r²SCAN+rVV10", "program": "dft", "energy_above_hull_meV_per_atom": 0, "band_gap_eV": 0.68, "magnetic_order": "none"}, "notes_on_the_results": {"notes": ["With 2% less and more volume (steps of 0.02 in ln V), and the shape and atoms relaxed, the pressure changes by +0.94 and −0.85 GPa, which is a bulk modulus of 44.9 GPa. Each 1% of volume changes a by 0.18%, b by 0.31% and c by 0.40%, and the angles too.", "The r²SCAN+rVV10 gap changes by −39 meV when squeezed and by +38 meV when stretched, so dE/d ln V is 1.91 eV and dE/dP is −42.6 meV per GPa.", "The least direct gap changes by −33 meV when squeezed and by +32 meV when stretched, so its dE/d ln V is 1.64 eV and its dE/dP is −36.5 meV per GPa.", "The remaining notes are on the crystal's structure and ground state.", "At its size, the gap in r²SCAN+rVV10 is typically 20 to 40% too narrow, by our tests, and can be under half the real one."]}, "run_times": {"this_property": ["r²SCAN+rVV10 relaxation in a fixed cell, 7 runs (14 atoms, 120 k-points): from 20 s (3 steps) to 37 s (5 steps) on 16 vCPUs (AMD EPYC), summing to 3.2 min.", "r²SCAN+rVV10 single point with band energies, 3 runs (14 atoms, 72 k-points, bands at 41 k-points): 14 to 17 s each on 16 vCPUs (AMD EPYC), summing to 45 s.", "Together these used 63 vCPU-minutes."]}}